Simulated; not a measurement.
{"formula": "(H3O)VF6", "space_group": "P-1", "property": "electric field gradients and quadrupole couplings", "method": {"name": "r²SCAN+rVV10", "program": "dft", "known_error": "In our tests on 74 crystals, 83 quadrupole couplings of various elements lay typically 10% from the measured ones, and within 25% four times in five, though small ones can be far off."}, "notes": ["The gradients are for atoms at rest. Vzz is the tensor's principal value of largest size. A coupling is the size of eQVzz/h, for the isotope's tabulated quadrupole moment Q (Stone, IAEA, INDC(NDS)-0833, 2021). A site's number counts its element's sites in the structure's order.", "Our tests had no ²H. Where water or a CH₃, NH₃ or NH₄ group turns, a measured coupling is an average, and can be far smaller.", "The remaining notes are on the crystal's structure and ground state.", "In a wide-gap oxide of Ti, V, Nb, Ta, Mo or W, the gap in r²SCAN+rVV10 is typically 0 to 15% below the measured edge of absorption, by our tests."], "caution": "The crystal's structure or ground state is in some doubt; see the notes after the results.", "structure": {"cell": {"a": 4.709, "b": 6.389, "c": 7.386, "alpha": 87.65, "beta": 86.43, "gamma": 78.79}, "sites": [["V", "2i", 0.0208, 0.2418, 0.2417], ["O", "2i", 0.4818, 0.2637, 0.7445], ["H", "2i", 0.3743, 0.6406, 0.2619], ["H", "2i", 0.4232, 0.2289, 0.8732], ["H", "2i", 0.4401, 0.8686, 0.3233], ["F", "2i", 0.0787, 1.0022, 0.799], ["F", "2i", 0.2494, 0.6955, 0.5871], ["F", "2i", 0.1993, 0.6263, 0.9265], ["F", "2i", 0.1533, 0.48, 0.2857], ["F", "2i", 0.3211, 0.1808, 0.0714], ["F", "2i", 0.2715, 0.0952, 0.4008]], "relaxed_in": "r²SCAN+rVV10", "starting_structure": "a guess, made by putting other elements into another crystal's structure, and relaxing or resizing it with learned potentials"}, "values": {"sites": {"V": {"Vzz_1e21_V_per_m2": -0.33, "asymmetry": 0.29, "Vzz_axis": "along b", "isotope": "51V", "quadrupole_coupling_size_MHz": 0.413, "highest_NQR_line_MHz": 0.088}, "O": {"Vzz_1e21_V_per_m2": -15.0, "asymmetry": 0.03, "isotope": "17O", "quadrupole_coupling_size_MHz": 9.31, "highest_NQR_line_MHz": 2.79}, "H1": {"Vzz_1e21_V_per_m2": 2.9, "asymmetry": 0.15, "isotope": "2H", "quadrupole_coupling_size_MHz": 0.2, "highest_NQR_line_MHz": 0.158}, "H2": {"Vzz_1e21_V_per_m2": 2.69, "asymmetry": 0.15, "isotope": "2H", "quadrupole_coupling_size_MHz": 0.186, "highest_NQR_line_MHz": 0.147}, "H3": {"Vzz_1e21_V_per_m2": 2.86, "asymmetry": 0.14, "isotope": "2H", "quadrupole_coupling_size_MHz": 0.198, "highest_NQR_line_MHz": 0.155}, "F1": {"Vzz_1e21_V_per_m2": 6.66, "asymmetry": 0.16}, "F2": {"Vzz_1e21_V_per_m2": 6.05, "asymmetry": 0.2}, "F3": {"Vzz_1e21_V_per_m2": 6.3, "asymmetry": 0.05}, "F4": {"Vzz_1e21_V_per_m2": 8.72, "asymmetry": 0.07}, "F5": {"Vzz_1e21_V_per_m2": 9.13, "asymmetry": 0.17}, "F6": {"Vzz_1e21_V_per_m2": 6.92, "asymmetry": 0.52}}}, "ground_state": {"method": "r²SCAN+rVV10", "program": "dft", "energy_above_hull_meV_per_atom": 0, "magnetic_order": "none"}, "notes_on_the_results": {"notes": ["By Löwdin's projections, V's d orbitals hold 2.90 electrons, and dxy + dx²−y² − (dxz + dyz)/2 − dz² is −0.01, with z along the axis of Vzz. These counts move charge from anions to cations, so they compare only between sites with like neighbours, and to about 0.03 electron. A positive imbalance makes Vzz more positive, but uneven p orbitals, which aren't counted, often outweigh it.", "The remaining notes are on the crystal's structure and ground state.", "The crystal's relaxation moved far from the starting structure."]}, "run_times": {"this_property": ["r²SCAN+rVV10 single point with electric field gradients (22 atoms, 192 k-points): 21 s on 16 vCPUs (Intel Xeon).", "r²SCAN+rVV10 single point (22 atoms, 192 k-points): 26 s on 16 vCPUs (Intel Xeon).", "Together these used 13 vCPU-minutes."]}}